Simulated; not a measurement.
{"material": "A free film of polar orthorhombic (Pca2₁) ZrO2 with (111) faces, 2 layers of cations thick, at its crystal's own lattice, with 4 × (H2O taken up) on each face of the cell", "series": ["A free film of polar orthorhombic (Pca2₁) ZrO2 with (111) faces, 2 layers of cations thick, at its crystal's own lattice, with both faces ended alike. What changes is the ending.", "A free film of polar orthorhombic (Pca2₁) ZrO2 with (111) faces, at its crystal's own lattice, with 4 × (H2O taken up) on each face of the cell. What changes is the thickness.", "A free film of polar orthorhombic (Pca2₁) ZrO2 with (111) faces, 2 layers of cations thick, at its crystal's own lattice, with 4 × (H2O taken up) on each face of the cell. What changes is what cancels the polarisation's bound charge.", "A free film of a compound in the phase polar orthorhombic (Pca2₁) with (111) faces, 2 layers of cations thick, at its crystal's own lattice, with 4 × (H2O taken up) on each face of the cell. What changes is the compound.", "A free film of ZrO2 with faces that come from the fluorite cube's {111}, 2 layers of cations thick, at its crystal's own lattice, with 4 × (H2O taken up) on each face of the cell. What changes is the phase and its face."], "method": "Plane-wave PAW DFT in VASP 6.6.1, with static nuclei and a 600 eV cutoff, on a neutral periodic film of Zr8O24H16 with 14 Å of vacuum and a dipole correction. It was cut from the crystal's r²SCAN+rVV10 structure (indexed on a cell of 5.273, 5.062 and 5.085 Å at 90.0°, 90.0° and 90.0°), with a face of 7.175 × 7.310 Å at 60.8°. Energies are on a 1×2 k-mesh that is shifted off Γ. Levels are on a 2×2 one with Γ, which can miss a band's edge, and so are HSE06's energies, as differences from r²SCAN+rVV10's. One-shot HSE06 is HSE06's energy and levels on r²SCAN+rVV10's orbitals, without self-consistency. There is no vibrational energy, substrate or electrode. The learned potential PET-MAD, with an electrostatic term of ours, relaxed 1526 arrangements of a face on 1 cut of the crystal, with the inside held, and then 48 whole films. It also relaxed 2 starts made from the forms that like films take at another thickness or strain, in a smaller cell or in a like compound. With steps from PET-MAD, r²SCAN+rVV10 relaxed 3 structures, and this is the lowest that keeps the phase. The others ended +0.02 and +0.03 eV from it. No larger cell was searched, and no other phase unless this film or a like one fell into it. Every atom was free, with no symmetry. The other functionals' values are single points on that structure and on its crystal's. By our own marks, a film keeps its phase if at most a twentieth of its middle layers' bonds break, as few are new, and as vectors they lie within 0.35 Å of the crystal's on average. A bond that moves by over 1.2 Å counts as broken.", "known_errors": ["r²SCAN+rVV10's adsorption energies of water, with no vibrations, against 10 heats measured on oxides' powders: 39% off on average (our mark is 25%), and 10 are too large in size; the changes between them are 59% off (mark 50%), and 26 of 33 go the right way. This missed our marks.", "r²SCAN+rVV10's adsorption energies of water and ammonia, with no vibrations, against 6 from thermal desorption off single faces of TiO2 and MgO: 24% off on average (our mark is 25%), and 5 are too large in size; the changes between them are 40% off (mark 50%), and 6 of 6 go the right way. This met our marks.", "r²SCAN+rVV10's surface energies with water, against 7 measured on powders: 62% off on average (our mark is 25%), and 0 are too large in size; the changes between them are 92% off (mark 50%), and 13 of 17 go the right way. This missed our marks.", "The crystals' ionisation energies in HSE06, one-shot or self-consistent, against 9 from photoemission on oxides and GaN: 7% off on average (our mark is 10%), and 3 are too large in size; the changes between them are 71% off (mark 50%), and 24 of 27 go the right way. This missed our marks.", "A search with twice the effort, from another seed, found a lower form, by over 0.02 J/m², in 3 of 34 films with an ending or moved ions that keep their phase. The largest gain was 0.09 J/m², or 8% of their mean surface energy.", "The records give the forms so found, but a film with no such start may have missed as much.", "With hydrogen on the faces, the levels depend on which of several nearly tied arrangements is lowest. In 33 of our first 94 watered films with several forms, those within 0.1 eV of each other differed by over 0.5 eV in the vacuum's step, and by up to 1.9 eV, or 30% of an ionisation energy.", "In PBEsol, Quantum ESPRESSO's energies for each area differ from VASP's by 1.1% on average, in 82 of our bare films.", "On average over the 319 of our bare ZrO2 films that had both, one-shot HSE06 differs from self-consistent HSE06 by 0.2% in the energy for each area, +0.05 eV (+0.6%) in the ionisation energy and +0.12 eV (+2.4%) in the gap."], "doubts": ["Some of these results are doubtful; see the notes after them."], "thickness_at_the_crystal's_density_nm": 0.59, "r²SCAN+rVV10_phase": "Of the 31 bonds that its middle has as cut, it has broken 0, and it has made 0 new. As vectors they lie 0.17 Å from the crystal's. The coordination there is 6.4. So it keeps its phase.", "energies": {"about": "The film's energy over that of its crystal and the gases, for the area of its two faces, so it's their mean. The cell takes up 8 H2O, as free molecules at 0 K.", "excess_energy_J_per_m2": {"r²SCAN+rVV10": -0.277, "r²SCAN": -0.305, "PBEsol": -0.358, "LDA": -0.669, "one-shot HSE06": -0.186, "HSE06": -0.192}, "the_compound's_usual_phase": "monoclinic (P2₁/c)", "the_film's_energy_over_that_phase's_crystal_and_the_gases_meV_per_cation": {"r²SCAN+rVV10": -163.3, "r²SCAN": -167.8, "PBEsol": -203.3, "LDA": -437.7, "one-shot HSE06": -70.5, "HSE06": -74.7}, "its_own_crystal's_part_of_that_meV_per_cation": {"r²SCAN+rVV10": 34.8, "r²SCAN": 50.0, "PBEsol": 52.3, "LDA": 40.1, "one-shot HSE06": 62.4, "HSE06": 62.7}, "coverage": "8.74 × (H2O taken up) per nm²", "energy_of_the_change_from_the_bare_film_eV": {"for": "each (H2O taken up)", "r²SCAN+rVV10": -1.235, "r²SCAN": -1.096, "PBEsol": -1.091, "LDA": -1.484, "one-shot HSE06": -0.941, "HSE06": -0.945, "methods_agree_on_the_sign": "yes"}}, "r²SCAN+rVV10_stress": {"about": "The film's stress beyond its crystal's, as the mean of its two faces. It's positive where a face would shrink, and x is along the cell's first axis.", "excess_stress_N_per_m": {"xx": -0.51, "yy": 0.26, "xy": -0.32}}, "r²SCAN+rVV10_polarisation": {"the_crystal's_bound_charge_by_formal_charges": "0.91 e on each face of the cell (32 μC/cm²), positive on the bottom", "cations'_mean_shift_against_the_anions_along_x_y_and_the_normal_A": {"in_the_crystal": [0.205, -0.115, -0.169], "in_the_film's_middle": [0.187, -0.098, -0.049]}, "about_that_shift": "The film's is only rough, and can be about 0.1 Å off. It's taken from the anions that are bonded to its middle cations, so it weighs them unevenly and takes in the next layers too."}, "levels_eV": {"the_top's_vacuum_over_the_bottom's": {"r²SCAN+rVV10": 0.3, "r²SCAN": 0.3, "PBEsol": 0.22, "LDA": 0.22, "HSE06": 0.38}, "about_the_edges": "Against the vacuum beside each face. The film's own edges are its last filled and first empty levels, wherever in the film they lie. The crystal's edges are those of the bulk, placed by the mean potential at the middle layers' cations, so they leave out surface states and confinement.", "the_film's_own_edges": {"r²SCAN+rVV10": {"top": {"ionisation_energy": 6.08, "electron_affinity": 1.63}, "bottom": {"ionisation_energy": 5.78, "electron_affinity": 1.33}, "gap": 4.45}, "one-shot HSE06": {"top": {"ionisation_energy": 6.86, "electron_affinity": 1.16}, "bottom": {"ionisation_energy": 6.56, "electron_affinity": 0.86}, "gap": 5.7}, "HSE06": {"top": {"ionisation_energy": 6.87, "electron_affinity": 1.36}, "bottom": {"ionisation_energy": 6.49, "electron_affinity": 0.99}, "gap": 5.51}}, "the_crystal's_edges": {"r²SCAN+rVV10": {"top": {"ionisation_energy": 6.08, "electron_affinity": 1.7}, "bottom": {"ionisation_energy": 5.78, "electron_affinity": 1.4}, "gap": 4.39}, "one-shot HSE06": {"top": {"ionisation_energy": 6.83, "electron_affinity": 1.23}, "bottom": {"ionisation_energy": 6.53, "electron_affinity": 0.93}, "gap": 5.6}, "HSE06": {"top": {"ionisation_energy": 6.87, "electron_affinity": 1.37}, "bottom": {"ionisation_energy": 6.49, "electron_affinity": 0.99}, "gap": 5.5}}, "change_in_the_crystal's_ionisation_energy_from_the_bare_film_as_the_faces'_mean": {"r²SCAN+rVV10": -1.32, "one-shot HSE06": -1.32, "HSE06": -1.31, "methods_agree_on_the_sign": "yes"}}, "r²SCAN+rVV10_structure": {"about": "Coordinations are Hoppe's effective ones, with their weighted bond lengths. An anion's charge is Bader's, with its hydrogens'. A face's anions are those down to 1.2 Å under its outer layer of cations.", "space_group_within_0.05_A": "P1", "its_cut_leaves_two_like_faces": false, "the_crystal": {"coordination": 6.8, "bond_A": 2.148, "bader_charge_e": 2.68, "anions": ["4 O on 3 cations at 2.12 Å, -1.33 e", "4 O on 4 cations at 2.19 Å, -1.35 e"]}, "layers_of_cations_from_the_top": {"coordination": [6.4, 6.4], "bond_A": [2.139, 2.131], "bader_charge_e": [2.69, 2.68]}, "spacings_between_them_A": [3.002], "their_changes_from_the_crystal's_percent": [1.2], "each_face's_anions_and_any_foreign_ones_inside": {"top": ["4 O on 3 cations at 2.12 Å, -1.32 e", "2 O on 4 cations at 2.20 Å, -1.35 e", "2 OH on 1 cation at 2.06 Å, -0.66 e", "2 OH on 2 cations at 2.16 Å, -0.69 e", "1 OH2 on 0 cations, -0.00 e", "1 OH2 on 1 cation at 2.36 Å, +0.01 e"], "bottom": ["5 O on 3 cations at 2.12 Å, -1.32 e", "1 O on 4 cations at 2.20 Å, -1.36 e", "2 OH on 1 cation at 2.13 Å, -0.71 e", "1 OH on 2 cations at 2.21 Å, -0.71 e", "1 OH on 3 cations at 2.32 Å, -0.71 e", "2 OH2 on 1 cation at 2.41 Å, -0.02 e"]}, "cell_A": [[7.175, 0.0, 0.0], [3.572, 6.378, 0.0], [0.0, 0.0, 24.5]], "fractional_positions": {"H": "0.6927 0.3912 0.7133; 0.6041 0.4497 0.6529; 0.9115 0.1633 0.6480; 0.8177 0.5794 0.6415; 0.1479 0.0686 0.6290; 0.2818 0.6522 0.6266; 0.3170 0.3521 0.6035; 0.7598 0.8907 0.5951; 0.0626 0.0742 0.3293; 0.7382 0.9262 0.3283; 0.6130 0.4543 0.3203; 0.4443 0.7751 0.3159; 0.8611 0.4974 0.3117; 0.0757 0.5052 0.3109; 0.4711 0.3600 0.3080; 0.0882 0.7851 0.2867", "O": "0.7380 0.3908 0.6764; 0.0286 0.0413 0.6288; 0.8577 0.6472 0.6134; 0.4147 0.5391 0.6130; 0.2517 0.2839 0.5824; 0.7140 0.0105 0.5690; 0.7799 0.3597 0.5501; 0.2941 0.9073 0.5496; 0.1177 0.6906 0.5298; 0.6548 0.7261 0.5041; 0.1138 0.2398 0.4914; 0.4978 0.3078 0.4902; 0.9101 0.9983 0.4538; 0.3821 0.6899 0.4401; 0.4505 0.0360 0.4333; 0.9606 0.5994 0.4333; 0.7839 0.3872 0.4098; 0.3105 0.3987 0.3867; 0.7693 0.9241 0.3665; 0.1414 0.0166 0.3626; 0.5852 0.6868 0.3305; 0.0139 0.4099 0.3185; 0.6192 0.3142 0.3170; 0.1577 0.6742 0.3129", "Zr": "0.9648 0.5230 0.5387; 0.9730 0.0398 0.5338; 0.4615 0.5804 0.5303; 0.4477 0.0605 0.5212; 0.6430 0.7211 0.4137; 0.6250 0.2249 0.4124; 0.1223 0.2749 0.4092; 0.1210 0.7407 0.3986"}}, "notes_on_the_results": {"doubts": ["By formal charges, the crystal's polarisation and any moved ions leave over 11 μC/cm² on each face. So its energy and stress include those of the field and the changed polarisation throughout it, and aren't its faces' own.", "Its polar shift is only rough, and can be off by up to 40% of the crystal's. It's taken from its middle cations' bonded anions alone, as the film is too thin or too rearranged for their whole cages.", "Some of its molecules are on no cation, and can turn at little cost, so its levels and the vacuum's step are those of just one of many nearly tied arrangements."]}, "run_times": ["a crystal's r²SCAN+rVV10 relaxation in VASP, with steps from PET-MAD, 10 runs (12 to 24 atoms): 274 to 1,537 s each on 16 vCPUs (AMD EPYC, Intel Xeon).", "a search of the faces with the learned potential PET-MAD, 5 runs (24 to 48 atoms): 145 to 914 s each on 16 vCPUs (AMD EPYC, Intel Xeon).", "a film's r²SCAN+rVV10 relaxation in VASP, with steps from PET-MAD, 2 runs (24 atoms): 394 to 417 s each on 8 vCPUs (AMD EPYC).", "a film's r²SCAN+rVV10 relaxation in VASP, with steps from PET-MAD, 3 runs (48 atoms): 356 to 657 s each on 16 vCPUs (AMD EPYC, Intel Xeon).", "relaxations with the learned potential PET-MAD, 3 runs (24 to 48 atoms): 28 to 39 s each on 8 vCPUs (AMD EPYC).", "a film's single points in VASP, in r²SCAN+rVV10, r²SCAN, PBEsol and the LDA, with Bader's charges by critic2 (48 atoms): 874 s on 16 vCPUs (AMD EPYC).", "a film's one-shot HSE06 single point in VASP, after one in r²SCAN+rVV10, 2 runs (24 to 48 atoms): 232 to 603 s each on 16 vCPUs (AMD EPYC).", "a film's HSE06 single point in VASP, after one in r²SCAN+rVV10 (48 atoms): 2,409 s on 32 vCPUs (Intel Xeon).", "a crystal's single points in VASP, in r²SCAN+rVV10, r²SCAN, PBEsol and the LDA, with Bader's charges by critic2 (12 atoms): 209 s on 8 vCPUs (Intel Xeon).", "a crystal's one-shot HSE06 single point in VASP, after one in r²SCAN+rVV10, 3 runs (12 atoms): 171 to 297 s each on 8 vCPUs (AMD EPYC).", "a crystal's HSE06 single point in VASP, after one in r²SCAN+rVV10, 3 runs (12 atoms): 880 to 1,197 s each on 32 vCPUs (AMD EPYC, Intel Xeon).", "a crystal's single points in VASP, in r²SCAN+rVV10, r²SCAN, PBEsol and the LDA, with Bader's charges by critic2, 2 runs (12 atoms): 179 to 240 s each on 16 vCPUs (AMD EPYC).", "a film's single points in VASP, in r²SCAN+rVV10, r²SCAN, PBEsol and the LDA, with Bader's charges by critic2 (24 atoms): 487 s on 8 vCPUs (AMD EPYC).", "a film's HSE06 single point in VASP, after one in r²SCAN+rVV10 (24 atoms): 1,560 s on 16 vCPUs (AMD EPYC).", "a crystal's r²SCAN+rVV10 relaxation in VASP, with steps from PET-MAD, 2 runs (12 atoms): 330 to 446 s each on 8 vCPUs (Intel Xeon).", "a molecule's r²SCAN+rVV10 relaxation in VASP, and its single points in the other functionals (3 atoms): 457 s on 16 vCPUs (AMD EPYC)."]}